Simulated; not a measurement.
{"formula": "GaAlSb2", "space_group": "P-4m2", "property": "point defect", "of": {"defect": "Sb on Al's site"}, "method": {"name": "HSE06 supercell at one k-point, with the atoms relaxed from where r²SCAN+rVV10 left them after a search in PBEsol, and corrected for its size, with r²SCAN+rVV10's changes of energy in a larger supercell of 96 atoms", "program": "VASP 6.6.1, with our DFT code for the band gap and the permittivities, and pydefect 0.10.1 for the correction", "known_error": "This sort of defect wasn't checked systematically, but donors' levels deeper than 0.1 eV were 0.3 eV from measured ones on average, and anion vacancies' 0.5 eV; those tests had no larger supercell and no relaxation in the hybrid."}, "notes": ["Charges from +2 to −4 were calculated, in a supercell of 48 atoms whose images lie 11.5 Å apart. There, at one mean-value k-point, away from Γ, VASP relaxed 24 defect structures with PBEsol, and then, with r²SCAN+rVV10, the best at each charge that the defect held. A relaxation stops, often at its first step in the second functional, once it is predicted to gain under 4 meV more in the first or 8 meV in the second, and that gain is counted. One that runs out of steps may have up to 50 meV left. The size correction (after Kumagai and Oba) uses a static permittivity of 13.6.", "Only the nearest neighbours are listed, so longer bonds may be left out.", "The remaining notes are on the crystal's structure and ground state.", "Without spin–orbit coupling, a narrow gap in r²SCAN+rVV10 of a compound of Sb, Te, Hg or Tl can be too wide as well as too narrow.", "With spin–orbit coupling a gap in r²SCAN+rVV10 is usually too narrow, so it needn't be nearer the real one than the gap without."], "caution": "Some of these results are doubtful; see the notes after them.", "values": {"host_band_gap_eV": 1.1, "stable_charges": [2, 1, 0], "further_charges_may_be_stable": true, "transition_levels": [{"charges": "+2/+1", "above_valence_band_eV": 0.52, "below_conduction_band_eV": 0.58}, {"charges": "+1/0", "above_valence_band_eV": 1.04, "below_conduction_band_eV": 0.06}], "capture_of_a_carrier": {"charge_before": 2, "captures": "electron", "zero_phonon_line_eV": 0.58, "relaxation_energy_eV": 0.12, "mean_phonon_energy_meV": 22, "huang_rhys_factor": null, "classical_barrier_to_nonradiative_capture_eV": null, "emission_peak_if_radiative_eV": 0.46, "emission_width_at_300_K_eV": 0.19}}, "structure": {"cell": {"a": 4.338, "c": 6.129}, "sites": [["Ga", "1a", 0, 0, 0], ["Al", "1c", 0.5, 0.5, 0.5], ["Sb", "2g", 0, 0.5, 0.2487]], "relaxed_in": "r²SCAN+rVV10", "starting_structure": "an ordered model of a disordered alloy, made by putting other elements into a structure from the Materials Project or the Crystallography Open Database and relaxing it with the learned potential PET-OMat"}, "ground_state": {"method": "r²SCAN+rVV10", "program": "our DFT code", "energy_above_hull_meV_per_atom": 4, "magnetic_order": "none"}, "notes_on_the_results": {"notes": ["VASP then relaxed the perfect cell and seven of the defect's structures in HSE06, on the same lattice but without dispersion forces. The perfect cell's atoms moved by up to 0.01 Å, which gained 0.00 eV, and the defect's structures were given the same moves beforehand. The valence-band top is the perfect cell's highest level, moved by r²SCAN's step from its k-point to the true top, and the gap of 1.1 eV is HSE06's by our DFT code. These values leave out spin–orbit coupling, which narrows the ground state's gap by 0.21 eV.", "With r²SCAN+rVV10, VASP also relaxed the states that are stable or nearly so in a larger supercell, of 96 atoms whose images lie 15.0 Å apart, and corrected them likewise. That changed their energies by −0.02 eV at +2, −0.04 eV at +1 and +0.03 eV at 0. HSE06 wasn't run in that cell, and its energies at those charges are given the same changes.", "Not every state passed its checks in the larger supercell: at a charge of −1, a carrier that was held in the first cell didn't stay localised there. So that cell gives no settled energy at a charge of −1. Any figure for that charge is only rough, and takes its change from the nearest states that passed, as +0.03 eV at −1.", "As the Fermi level rises through the gap, the defect's charge goes from +2 to +1, then 0. (+2/+1) lies 0.52 eV above the valence-band top and 0.58 eV below the conduction-band bottom. (+1/0) lies 1.04 eV above the valence-band top and 0.06 eV below the conduction-band bottom. It isn't known whether the defect can turn negative.", "Counting from the valence-band top, the study from r²SCAN+rVV10's energies, in the same gap, has (+2/+1) at 0.38 eV; (+1/0) at 0.93 eV.", "At a charge of +2, it has 4 Sb at 2.80 Å, where Al had 4 Sb at 2.66 Å. At a charge of +1, with one unpaired electron and 83% of the atoms' spin on five Sb, it has 4 Sb at 2.86 Å, where Al had 4 Sb at 2.66 Å. At a charge of 0, it has 3 Sb at 2.79 Å, 1 Al at 3.23 Å and 2 Ga at 3.35 Å, where Al had 4 Sb at 2.66 Å, and lies 1.6 Å off the site.", "At a charge of −2 it can rearrange, but the best such structure that was found seems to miss being stable by 0.74 eV (which isn't settled) where it comes nearest: it has 1 Al at 2.82 Å and 3 Sb at 2.90 to 3.05 Å, where Al had 4 Sb at 2.66 Å, and lies 1.2 Å off the site, and one Sb atom has moved 1.1 Å away from the defect's site.", "The defect's own relaxation in HSE06 gained 0.01 eV at +2, 0.00 eV at +1, 0.01 eV at 0, 0.02 eV at −1, 0.02 eV at −2, 0.01 eV at −3 and 0.02 eV at −4.", "At a charge of +2 the defect can capture an electron from the conduction-band bottom, which frees 0.58 eV. The atoms then move, by 2.0 amu^½ Å in mass-weighted distance, and give 0.12 eV to phonons, so the emission peaks at 0.46 eV. By the forces that set off that motion, the phonons' mean energy is 22 meV. That makes the band 0.12 eV wide at half its height in the cold, and 0.19 eV at 300 K. The classical barrier to capture and the Huang–Rhys factor are too sensitive to the small forces that were left on the initial structure to be given. Any error in HSE06's gap passes into these energies. Stiff modes rule the phonons' mean energy, so a Huang–Rhys factor made from it would be a lower bound. In our one test, HSE06 put the emission of C in GaN 0.6 eV too low.", "Another form of this crystal is 1 meV per atom lower, so this one may be unstable to a distortion that this supercell can't hold."]}, "run_times": {"this_property": ["Our DFT code, r²SCAN single point, 2 runs (4 atoms): 5 s (72 k-points) and 13 s (360 k-points) on 4 vCPUs.", "Our DFT code, r²SCAN single point with band energies, 5 runs (4 atoms, 245 k-points): from 7 s (bands at 7 k-points) to 17 s (bands at 100 k-points) on 4 vCPUs, summing to 53 s.", "Our DFT code, HSE06 single point with band energies (4 atoms, 108 k-points, bands at 2 k-points): 31 s on 16 vCPUs (Intel Xeon).", "Our DFT code, r²SCAN DFPT Γ-point phonons, permittivity and Born charges with their ground state (4 atoms, 245 k-points, 1,568-point k-mesh for the density and further k-points of its own for the field's response): 66 s on 16 vCPUs (Intel Xeon).", "pydefect, finite-size charge corrections, 43 runs: 2 to 4 s each on 4 vCPUs, summing to 92 s.", "Its runs, timed or not, include those on the perfect crystal, and the semilocal search for the defect's structures."]}}